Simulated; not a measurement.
{"formula": "Ba2PdGa10", "space_group": "I4/mmm", "property": "surface energy and work function", "of": {"face": "(0 0 1)", "terminations": ["Ga, with 2 Ga at 1.41 Å and Ga at 2.83 Å beneath it as cut", "Ba, with Ga at 1.25 Å beneath it as cut"]}, "method": {"name": "r²SCAN on a slab", "program": "dft", "known_error": "In our r²SCAN tests, work functions were 0.2 eV too low on average and up to 0.7 (37 faces of 16 crystals), and five elements' mean surface energies within 21% of measurement; compounds' are untested."}, "notes": ["The surface stress is rough: in our test on one face of a metal, it went from 0.8 to 1.9 N/m with the mesh and the thickness.", "The cut breaks 39.6 Ba–Ga (3.46 to 3.57 Å) and 4.9 Ga–Ga (2.60 Å) bonds per nm², for the two new faces together.", "The slab's two sides differ, so its energy and stress are their means, and any pair of numbers is in the order of the terminations.", "The slab is bare and stoichiometric. A learned potential (PET-OMat) chose its cut and starting positions, from which r²SCAN relaxed it, with its middle held. A reconstruction may have been missed, and no other thickness was tried."], "values": {"mean_surface_energy_J_per_m2": 0.99, "work_function_eV": [4.22, 2.07], "mean_tensile_surface_stress_averaged_over_directions_N_per_m": 0.6, "outer_atoms_move_out_from_slab_middle_A": [{"Ga": -0.13}, {"Ba": -0.12}]}, "structure": {"cell": {"a": 4.496, "c": 27.009}, "sites": [["Ba", "4e", 0, 0, 0.1474], ["Pd", "2a", 0, 0, 0], ["Ga", "4d", 0, 0.5, 0.25], ["Ga", "4e", 0, 0, 0.3024], ["Ga", "4e", 0, 0, 0.3987], ["Ga", "8g", 0, 0.5, 0.0491]], "relaxed_in": "r²SCAN", "starting_structure": "a guess, made by putting other elements into another crystal's structure, and relaxing or resizing it with learned potentials", "slab": {"atoms": 13, "thickness_A": 13.5, "surface_cell": {"a": 4.5, "b": 4.5, "gamma": 90.0}}}, "ground_state": {"method": "r²SCAN", "program": "dft", "energy_above_hull_meV_per_atom": 2, "magnetic_order": "none"}, "notes_on_the_results": {"notes": ["Another cut of this face gives 0.98 J/m², as the mean of its two sides."]}, "run_times": {"this_property": ["The learned potential PET-OMat, first guess at the structure, which DFT may not use (13 atoms): 10 s on 4 vCPUs (AMD EPYC).", "The learned potential PET-OMat, screening and relaxations of candidate slabs, 4 runs: from 33 s (at most 112 atoms, 1 face) to 4.2 min (at most 112 atoms, 13 faces) on 16 vCPUs, summing to 8.6 min.", "r²SCAN relaxation in a fixed cell, 6 runs (cell with vacuum): from 23 s (13 atoms, 81 k-points, 4 steps) to 2.8 min (78 atoms, 15 k-points, 5 steps) on 16 vCPUs, summing to 8.0 min.", "r²SCAN single point, 10 runs: from 39 s (26 atoms, 81 k-points, cell with vacuum) to 3.0 min (78 atoms, 28 k-points, cell with vacuum) on 16 vCPUs, summing to 16 min.", "r²SCAN single point (13 atoms, 169 k-points, cell with vacuum): 31 s on 4 vCPUs (AMD EPYC).", "Together these used 8.6 vCPU-hours.", "These runs were for 6 cuts of its faces together."]}}